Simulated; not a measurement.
{"formula": "La3BiSe2", "space_group": "P-3m1", "property": "band gap", "method": {"name": "HSE06, without phonons or spin–orbit coupling, but for the values that name the coupling", "program": "dft", "known_error": "In our tests HSE06 closed several narrow gaps, of up to 0.3 eV, and an optical one of 0.75 eV. A zero can also be false where the real crystal has a lower symmetry."}, "notes": ["The calculation keeps the crystal's symmetry, so it could miss a gap that needs orbitals or charges to order, or atoms to pair."], "structure": {"cell": {"a": 4.439, "c": 10.797}, "sites": [["La", "1a", 0, 0, 0], ["La", "2d", "1/3", "2/3", 0.316], ["Bi", "1b", 0, 0, 0.5], ["Se", "2d", "1/3", "2/3", 0.8425]], "relaxed_in": "r²SCAN+rVV10", "starting_structure": "a calculated one from the Open Quantum Materials Database"}, "values": {"band_gap_eV": 0.0, "band_gap_with_spin_orbit_eV": 0.0}, "ground_state": {"method": "r²SCAN+rVV10", "program": "dft", "energy_above_hull_meV_per_atom": 21, "band_gap_eV": 0.0, "band_gap_with_spin_orbit_eV": 0.0, "magnetic_order": "none"}, "notes_on_the_results": {"notes": ["When HSE06 is made self-consistent with spin–orbit coupling, there is still no gap."]}, "run_times": {"this_property": ["HSE06 single point with band energies (6 atoms, 72 k-points, bands at 5 k-points): 23 s on 16 vCPUs (AMD EPYC).", "r²SCAN+SOC single point with band energies (6 atoms, 144 k-points, with a search for the band edges over many further k-points): 14 s on 16 vCPUs (AMD EPYC).", "HSE06+SOC single point (6 atoms, 72 k-points): 85 s on 16 vCPUs (AMD EPYC).", "r²SCAN single point, 2 runs (6 atoms): 4 s (75 k-points) and 13 s (605 k-points) on 4 vCPUs (Intel Xeon).", "r²SCAN single point with band energies (6 atoms, 243 k-points, bands at 139 k-points): 29 s on 4 vCPUs (Intel Xeon).", "Together these used 36 vCPU-minutes."]}}